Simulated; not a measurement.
{"formula": "Cs10Te4Se", "space_group": "I4/m", "property": "Bader charges", "method": {"name": "r²SCAN+rVV10, with Bader's analysis of the density", "program": "our DFT code", "known_error": "In our tests on over 100 crystals, our DFT code's and VASP's mean charges of an element differed by 0.01 e in the median, and by about 0.3 e at most, in perchlorates, where our DFT code's match a calculation with all the electrons."}, "notes": ["A Bader charge is not an oxidation state: in a salt it's usually smaller, and in an alloy it also counts how the atoms share the space.", "Our own script averages the atoms' charges, and gives any maximum of the density on a bond between two like atoms of a non-metal or metalloid to those atoms.", "The values leave out spin–orbit coupling.", "The remaining notes are on the crystal's structure and ground state.", "The gap in r²SCAN+rVV10 is typically 20 to 30% too narrow, by our tests.", "With spin–orbit coupling a gap in r²SCAN+rVV10 is usually too narrow, so it needn't be nearer the real one than the gap without."], "values": {"mean_charges_e": {"Cs": 0.74, "Te": -1.47, "Se": -1.49}, "mean_basin_volumes_Å3": {"Cs": 43.2, "Te": 66.0, "Se": 52.7}}, "structure": {"cell": {"a": 13.838, "c": 8.764}, "sites": [["Cs", "4d", 0, 0.5, 0.25], ["Cs", "16i", 0.0967, 0.1938, 0.241], ["Te", "8h", 0.2025, 0.3992, 0], ["Se", "2a", 0, 0, 0]], "relaxed_in": "r²SCAN+rVV10", "starting_structure": "a calculated one from the Alexandria database"}, "ground_state": {"method": "r²SCAN+rVV10", "program": "our DFT code", "energy_above_hull_meV_per_atom": 22, "magnetic_order": "none"}, "notes_on_the_results": {"notes": ["The basins leave out 11% of the cell, where the density is under 0.001 electrons per bohr³."]}, "run_times": {"this_property": ["Our DFT code, r²SCAN+rVV10 single point with Bader charges (15 atoms, 45 k-points): 26 s on 16 vCPUs (Intel Xeon)."]}}